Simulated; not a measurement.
{"material": "Al0.83Sc0.17N with Gd on 16.7% of the cation sites, stress-free", "series": ["Wurtzites with 8 Gd on cation sites, in a cell of 48 formula units, stress-free: the host changes", "Al0.83Sc0.17N with 8 X on cation sites, in a cell of 48 formula units, stress-free: the element X changes", "Al0.83Sc0.17N with n Gd on cation sites, in a cell of 48 formula units, stress-free: the number n changes"], "method": "Plane-wave PAW DFT in our DFT code, with static nuclei, in a neutral periodic cell of 48 formula units, Al32Sc8Gd8N48. Structures were searched with the learned potential PET-MAD, which also proposed the steps, and relaxed on r²SCAN+rVV10's forces at the k-point (¼, ¼, ¼). Values in r²SCAN, PBEsol and LDA are each relaxed again in that functional, on its own lattice, and HSE06's are single points on the r²SCAN+rVV10 structures. Energies, gaps and charges are taken on four k-points that include Γ, after a search for lower electronic states, which also tries spin in the main method, and in the others if the gap is narrow. A gap is between the last filled and the first empty level there, a defect's included. The smooth cutoff is centred at 570 eV, or 510 eV in HSE06. The cell's size and c/a are free, and it keeps its hexagonal or cubic shape. The cations are in one fixed quasi-random arrangement. The 4f shell of Gd is held in the core. Coordinations are Hoppe's effective ones, with their weighted bond lengths. The layered structure is the wurtzite's own cell, relaxed with each column's mean buckling held at zero, so it needn't be a minimum. Rock salt and zinc blende have a quasi-random arrangement of their own. Two cells' levels are lined up by the mean electrostatic potential at their N atoms. There is no vibrational, surface or interface energy.", "known_errors": ["The checks against measurements give mean differences, for r²SCAN+rVV10 unless another method is named. Our marks were set beforehand. A value's is in brackets, and changes between compositions or stresses have to be within 50% of their size, with 80% going the right way.", "The lattice constant a, against AlScN and GaScN films: 0.8% off on 13 values (mark 1%); the changes are 31% off; 9 of 9 go the right way. This met our marks.", "The ratio c/a, against AlScN, AlBN, GaScN and ZnMgO films: 0.9% off on 20 values (mark 1.5%); the changes are 33% off; 12 of 12 go the right way. This met our marks.", "The HSE06 gap, against AlScN, AlBN, AlYN and ZnMgO films: 12% off on 13 values (mark 10%); the changes are 39% off; 7 of 8 go the right way. This missed our marks.", "The dopant's share past which rock salt is lower than wurtzite, against where it first appears in films: 33% off on 4 values (mark 25%). This missed our marks. It's 49% against 35 to 40% in AlScN, 37% against 58% in ZnMgO, and 19% against 30% in AlCrN.", "Other dopants weren't checked, nor the effects of vacancies or strain.", "VASP's r²SCAN+rVV10 differs by 1% on 7 energies (of 339 meV per formula unit on average).", "In undoped crystals, on 33 energies (of 350 meV per formula unit on average), the differences from the RPA are 3% for r²SCAN+rVV10, 5% for r²SCAN, 9% for PBEsol, 6% for LDA and 4% for HSE06.", "A doped cell's stress-free phases are searched twice, the second time harder. So a lower form may remain.", "Another quasi-random arrangement of the dopants changed 36 energies between phases by 5% on average, and 27 meV per formula unit at most."], "energy_over_the_wurtzite_phase_meV_per_formula_unit": {"layered hexagonal (held flat)": {"r²SCAN+rVV10": 175.1, "r²SCAN": 183.8, "PBEsol": 134.0, "LDA": 131.8, "HSE06": 171.0, "methods_agree_on_the_sign": "yes"}, "rock salt": {"r²SCAN+rVV10": 254.7, "r²SCAN": 297.3, "PBEsol": 173.3, "LDA": 160.3, "HSE06": 266.9, "methods_agree_on_the_sign": "yes"}, "zinc blende": {"r²SCAN+rVV10": 98.6, "r²SCAN": 97.8, "PBEsol": 92.9, "LDA": 95.3, "HSE06": 102.8, "methods_agree_on_the_sign": "yes"}}, "lowest_of_these": {"r²SCAN+rVV10": "wurtzite", "r²SCAN": "wurtzite", "PBEsol": "wurtzite", "LDA": "wurtzite", "HSE06": "wurtzite"}, "changes": {"from": "AlN with Sc on 16.7% of the cation sites, stress-free", "the layered hexagonal (held flat) phase's energy over the wurtzite phase's, in meV per formula unit": {"r²SCAN+rVV10": 32.4, "r²SCAN": 30.5, "PBEsol": 28.7, "LDA": 33.8, "HSE06": 30.4, "methods_agree_on_the_sign": "yes"}, "the rock salt phase's energy over the wurtzite phase's, in meV per formula unit": {"r²SCAN+rVV10": 48.3, "r²SCAN": 47.2, "PBEsol": 54.9, "LDA": 60.7, "HSE06": 62.6, "methods_agree_on_the_sign": "yes"}, "the zinc blende phase's energy over the wurtzite phase's, in meV per formula unit": {"r²SCAN+rVV10": 22.5, "r²SCAN": 22.0, "PBEsol": 22.2, "LDA": 22.7, "HSE06": 22.5, "methods_agree_on_the_sign": "yes"}, "the wurtzite phase's gap, in eV": {"r²SCAN+rVV10": -0.95, "r²SCAN": -0.93, "PBEsol": -0.89, "LDA": -0.84, "HSE06": -1.08, "methods_agree_on_the_sign": "yes"}, "the wurtzite phase's last filled and first empty levels, in eV": {"HSE06": [0.35, -0.73]}}, "phases": {"wurtzite": {"search": "PET-MAD relaxed 51 starts, of which 51 kept this phase, and r²SCAN+rVV10 refined 2.", "r²SCAN+rVV10": {"a_A": 3.31, "c_A": 5.113, "c_over_a": 1.545, "mean_u": 0.3924, "least_and_most_buckling_of_a_column_A": [0.27, 0.69], "volume_per_cation_site_A3": 24.26, "by_element": {"Al": {"coordination": 3.9, "bond_A": 1.916, "bader_charge_e": 2.48}, "Gd": {"coordination": 4.0, "bond_A": 2.238, "bader_charge_e": 1.85}, "Sc": {"coordination": 4.0, "bond_A": 2.092, "bader_charge_e": 1.89}, "N": {"coordination": 3.5, "bond_A": 1.956, "bader_charge_e": -2.28}}}, "r²SCAN": {"a_A": 3.314, "c_A": 5.127}, "PBEsol": {"a_A": 3.315, "c_A": 5.097}, "LDA": {"a_A": 3.289, "c_A": 5.049}, "gap_eV": {"r²SCAN+rVV10": 3.31, "r²SCAN": 3.35, "PBEsol": 2.85, "LDA": 2.89, "HSE06": 4.08}}, "layered hexagonal (held flat)": {"r²SCAN+rVV10": {"a_A": 3.478, "c_A": 4.464, "c_over_a": 1.283, "mean_u": 0.5, "least_and_most_buckling_of_a_column_A": [0.0, 0.0], "volume_per_cation_site_A3": 23.39, "by_element": {"Al": {"coordination": 4.1, "bond_A": 1.967, "bader_charge_e": 2.5}, "Gd": {"coordination": 4.8, "bond_A": 2.265, "bader_charge_e": 1.85}, "Sc": {"coordination": 4.7, "bond_A": 2.114, "bader_charge_e": 1.89}, "N": {"coordination": 4.0, "bond_A": 2.014, "bader_charge_e": -2.29}}}, "r²SCAN": {"a_A": 3.483, "c_A": 4.476}, "PBEsol": {"a_A": 3.486, "c_A": 4.439}, "LDA": {"a_A": 3.458, "c_A": 4.398}, "gap_eV": {"r²SCAN+rVV10": 1.67, "r²SCAN": 1.71, "PBEsol": 1.3, "LDA": 1.23, "HSE06": 2.41}, "last_filled_and_first_empty_levels'_shifts_from_the_wurtzite_phase_eV": {"HSE06": [1.06, -0.62]}}, "rock salt": {"search": "PET-MAD relaxed 51 starts, of which 51 kept this phase, and r²SCAN+rVV10 refined 2.", "r²SCAN+rVV10": {"a_A": 4.336, "volume_per_cation_site_A3": 20.38, "by_element": {"Al": {"coordination": 5.3, "bond_A": 2.057, "bader_charge_e": 2.51}, "Sc": {"coordination": 5.7, "bond_A": 2.194, "bader_charge_e": 1.89}, "Gd": {"coordination": 5.8, "bond_A": 2.329, "bader_charge_e": 1.88}, "N": {"coordination": 5.1, "bond_A": 2.104, "bader_charge_e": -2.3}}}, "r²SCAN": {"a_A": 4.346}, "PBEsol": {"a_A": 4.33}, "LDA": {"a_A": 4.294}, "gap_eV": {"r²SCAN+rVV10": 1.4, "r²SCAN": 1.46, "PBEsol": 0.97, "LDA": 0.89, "HSE06": 2.13}, "last_filled_and_first_empty_levels'_shifts_from_the_wurtzite_phase_eV": {"HSE06": [0.94, -1.01]}}, "zinc blende": {"search": "PET-MAD relaxed 51 starts, of which 51 kept this phase, and r²SCAN+rVV10 refined 2.", "r²SCAN+rVV10": {"a_A": 4.603, "volume_per_cation_site_A3": 24.38, "by_element": {"Al": {"coordination": 4.0, "bond_A": 1.92, "bader_charge_e": 2.48}, "Sc": {"coordination": 4.0, "bond_A": 2.075, "bader_charge_e": 1.85}, "Gd": {"coordination": 4.0, "bond_A": 2.239, "bader_charge_e": 1.83}, "N": {"coordination": 3.6, "bond_A": 1.963, "bader_charge_e": -2.27}}}, "r²SCAN": {"a_A": 4.611}, "PBEsol": {"a_A": 4.604}, "LDA": {"a_A": 4.566}, "gap_eV": {"r²SCAN+rVV10": 2.99, "r²SCAN": 3.02, "PBEsol": 2.57, "LDA": 2.56, "HSE06": 3.75}, "last_filled_and_first_empty_levels'_shifts_from_the_wurtzite_phase_eV": {"HSE06": [-0.06, -0.39]}}}, "r²SCAN+rVV10_structure_of_the_wurtzite_phase": {"cell_A": [[9.93, 0.0, 0.0], [0.0, 11.466, 0.0], [0.0, 0.0, 10.225]], "fractional_positions": {"Al": "0.0077 0.0001 0.0046; 0.1678 0.2426 0.0112; 0.9965 0.1581 0.2468; 0.1683 0.4081 0.2462; 0.9978 0.0018 0.4992; 0.0016 0.1513 0.7549; 0.0075 0.4902 0.0121; 0.1702 0.7598 0.9979; 0.1659 0.9280 0.2498; 0.0085 0.5102 0.5025; 0.1630 0.7597 0.5061; 0.0044 0.6808 0.7622; 0.1632 0.9228 0.7532; 0.3253 0.9983 0.0045; 0.4913 0.2482 0.0007; 0.3446 0.1629 0.2433; 0.4998 0.4032 0.2596; 0.5098 0.2450 0.4943; 0.3319 0.1541 0.7587; 0.3297 0.4929 0.0188; 0.4912 0.7588 0.0083; 0.4993 0.9248 0.2450; 0.4889 0.7543 0.4969; 0.4880 0.9231 0.7631; 0.8430 0.2435 0.0029; 0.6668 0.1695 0.2421; 0.8345 0.2427 0.4974; 0.6664 0.1607 0.7594; 0.8333 0.7621 0.0070; 0.8332 0.9324 0.2443; 0.6602 0.4914 0.4999; 0.8448 0.9224 0.7676", "Gd": "0.1731 0.2411 0.4854; 0.1723 0.4168 0.7590; 0.0063 0.6714 0.2319; 0.6661 0.0131 0.5081; 0.8451 0.4034 0.7315; 0.6622 0.4893 0.9967; 0.8341 0.7521 0.4968; 0.6591 0.6773 0.7483", "Sc": "0.3362 0.9909 0.4953; 0.4904 0.3999 0.7336; 0.3316 0.6778 0.2399; 0.3355 0.5112 0.4774; 0.3279 0.6774 0.7471; 0.6640 0.0025 0.9855; 0.8364 0.4013 0.2594; 0.6554 0.6708 0.2434", "N": "0.0042 0.0023 0.1890; 0.1697 0.2399 0.2048; 0.9803 0.1563 0.4312; 0.1561 0.4276 0.4352; 0.0008 0.9973 0.6919; 0.1660 0.2253 0.7068; 0.0040 0.1611 0.9454; 0.1701 0.4102 0.9789; 0.0085 0.4801 0.1934; 0.1792 0.7798 0.1776; 0.0225 0.6643 0.4482; 0.1515 0.9181 0.4381; 0.0082 0.5317 0.6870; 0.1549 0.7665 0.6964; 0.0027 0.6664 0.9599; 0.1654 0.9205 0.9406; 0.3323 0.0041 0.1930; 0.5015 0.2482 0.1863; 0.3684 0.1574 0.4255; 0.5065 0.4034 0.4480; 0.3289 0.9989 0.7035; 0.5011 0.2192 0.6830; 0.3317 0.1610 0.9494; 0.4660 0.4028 0.9390; 0.3378 0.4869 0.2095; 0.4955 0.7695 0.1887; 0.3239 0.6906 0.4469; 0.5013 0.9034 0.4271; 0.3433 0.5116 0.6773; 0.4837 0.7789 0.6806; 0.3320 0.6617 0.9634; 0.4777 0.9132 0.9469; 0.6625 0.0081 0.1982; 0.8366 0.2307 0.1855; 0.6731 0.1943 0.4243; 0.8411 0.4167 0.4716; 0.6661 0.9937 0.7427; 0.8327 0.2096 0.6808; 0.6662 0.1882 0.9420; 0.8611 0.4025 0.9554; 0.6575 0.4873 0.2139; 0.8201 0.7736 0.1954; 0.6361 0.6521 0.4562; 0.8471 0.9319 0.4277; 0.6569 0.4894 0.6909; 0.8526 0.7676 0.7166; 0.6630 0.6881 0.9720; 0.8519 0.9191 0.9521"}}, "run_times": ["one phase's search with PET-MAD, and its r²SCAN+rVV10 relaxations in our DFT code, 6 runs (96 atoms): 127 to 290 s each on 8 vCPUs (AMD EPYC).", "one route's r²SCAN+rVV10 relaxations and elastic bands in our DFT code, with starts and steps from PET-MAD (96 atoms): 732 s on 8 vCPUs (AMD EPYC).", "r²SCAN+rVV10 single points in our DFT code, with a search for lower electronic states and Bader charges (96 atoms): 1,727 s on 8 vCPUs (Intel Xeon).", "the phases, bands and saddle relaxed again in r²SCAN, in our DFT code, with steps from PET-MAD (96 atoms): 466 s on 8 vCPUs (AMD EPYC).", "r²SCAN single points in our DFT code, with a search for lower electronic states (96 atoms): 619 s on 8 vCPUs (Intel Xeon).", "the phases, bands and saddle relaxed again in PBEsol, in our DFT code, with steps from PET-MAD (96 atoms): 582 s on 8 vCPUs (Intel Xeon).", "PBEsol single points in our DFT code, with a search for lower electronic states (96 atoms): 354 s on 8 vCPUs (AMD EPYC).", "the phases, bands and saddle relaxed again in LDA, in our DFT code, with steps from PET-MAD (96 atoms): 967 s on 8 vCPUs (Intel Xeon).", "LDA single points in our DFT code, with a search for lower electronic states (96 atoms): 226 s on 8 vCPUs (AMD EPYC).", "HSE06 single points in our DFT code, with a search for lower electronic states (96 atoms): 64 s on one H100."]}